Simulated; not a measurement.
{"formula": "OsSi", "space_group": "P2_13", "property": "the gap's shift by zero-point motion and by warming, and its slope", "method": {"name": "the gap with temperature, starting from the crystal as relaxed in r²SCAN", "program": "VASP 6.6.1; our DFT code; the learned potential PET-OMAD; the learned potential PET-MAD", "settings": {"functional": "r2SCAN"}, "run_in": "r²SCAN", "by_quantity": ["band gap: r²SCAN's gap plus its shift to 300 K, by r²SCAN's harmonic phonons, and in part a learned potential's expansion of a structure that it relaxed and DFT didn't", "slope of the gap with temperature, zero-point shift of the gap: r²SCAN's harmonic phonons, and in part a learned potential's expansion of a structure that it relaxed and DFT didn't"], "in_general": "Second-order perturbation theory (Allen, Heine and Cardona, non-adiabatic) shifts the ground state's band edges by PBEsol's or r²SCAN's harmonic phonons, corrected for long polar waves. Thermal expansion comes from a learned potential, which relaxes the crystal itself, and its effect from the ground state's method. Anharmonicity, spin–orbit coupling and excitons are omitted. PBE's zero-point shifts mostly lie within 25% of measured ones (Miglio and others, 2020), and slopes are usually too gentle. A run that names no functional takes r²SCAN where the tool allows that for the crystal, and otherwise PBEsol. In our tests on 15 crystals, r²SCAN's zero-point shifts were 40% over measured ones at the median. PBEsol's shifts are ABINIT's or Quantum ESPRESSO 7.5's, with our own pseudopotentials. r²SCAN's are VASP's, from displaced supercells. Our scripts join the sums and work out α, the expansion, supercells' force constants and, outside ABINIT, the longest waves."}, "values": {"zero-point_shift_of_the_gap_with_r²SCAN's_phonons_in_meV": -92, "shift_of_the_gap_at_300_K_from_the_static_crystal's_with_r²SCAN's_phonons_in_meV": -185, "change_of_the_gap_with_temperature_near_300_K_with_r²SCAN's_phonons_in_meV/K": -0.454, "change_of_the_gap_with_temperature_near_300_K_at_a_fixed_lattice_with_r²SCAN's_phonons_in_meV/K": -0.452, "zero-point_shift_of_the_gap_at_a_fixed_lattice_with_r²SCAN's_phonons_in_meV": -91, "shift_of_the_gap_at_300_K_at_a_fixed_lattice_with_r²SCAN's_phonons_in_meV": -184, "band_gap_at_300_K_with_r²SCAN's_phonons_in_eV": 0.43, "Fröhlich_coupling_α_of_the_more_strongly_coupled_carrier_with_r²SCAN's_phonons": 0.4}, "structure": {"cell": {"a": 4.758}, "sites": [["Os", "4a", 0.1264, 0.1264, 0.1264], ["Si", "4a", 0.4145, 0.4145, 0.4145]], "relaxed_in": "r²SCAN", "starting_structure": "a measured one from the Crystallography Open Database"}, "notes_on_the_results": {"notes": ["The gap with temperature, by the non-adiabatic theory of Allen, Heine and Cardona in VASP, with r²SCAN's electrons and harmonic phonons in the ground state's own cell. Between the ground state's band edges this calculation has a gap of 0.61 eV.", "At a fixed lattice, zero-point motion moves the valence edge (at a point near k = (0.29, 0, 0)) by +25 meV and the conduction edge (at a point near k = (0.4, 0.04, 0)) by −67, and so the gap by −91. At 300 K these are +32, −152 and −184 meV.", "For comparison, the long-range field of polar phonons alone would bind a hole by 14 meV (α = 0.28, with ⟨√m⟩² = 0.99 electron masses), and an electron by 20 meV (α = 0.4, with ⟨√m⟩² = 2 electron masses). That is Fröhlich's αħω, with ε∞ = 21.0, ε₀ = 33.0 and a mean polar phonon of 51 meV. The Born charges and ε∞ are by perturbation theory in our DFT code, with r²SCAN.", "The phonons' mean energy is 32 meV. The atoms' root mean square displacements along one axis at 0 and 300 K are, in pm: Si 4.4 and 6.7; Os 2.6 and 5.5.", "The thermal expansion is by the quasi-harmonic approximation to first order, in the learned potential PET-OMAD, on a structure that the potential relaxed and DFT didn't. Put on the ground state's own cell, it changes the volume by +0.24% at 0 K and +0.50% at 300 K. In r²SCAN that moves the gap by 0 and 0 meV, with a slope of −0.002 meV/K near 300 K. A second learned potential, PET-MAD, gives its own expansion, likewise of a structure that it relaxed, by which the gap in r²SCAN moves by 0 and −1 meV, with a slope of −0.002 meV/K. Such potentials' expansions are typically 10 to 20% off measurement.", "In all, the gap lies −92 meV from the static crystal's at 0 K, and −185 meV at 300 K. Near 300 K it changes by −0.454 meV/K: −0.452 by vibrations and −0.002 by expansion. With r²SCAN's static gap of 0.61 eV, that leaves 0.43 eV at 300 K.", "The phonons were calculated in one supercell, of 64 atoms and with one wave vector for its electrons, and interpolated to a mesh of 16×16×16, with a correction for longer polar waves. Halving that mesh moves the shifts at 0 and 300 K by 2 and 1 meV, and the slope by 0.01 meV/K. The interpolation has the atoms' dipoles but not their quadrupoles, which overstates the piezoelectric coupling to sound, and can steepen the gap's fall by a few hundredths of a meV/K. Spin–orbit coupling is left out, which with Os can change an edge and its shift."], "on_the_method": {"caveats": ["A second learned potential, PET-MAD, gives its own expansion, likewise of a structure that it relaxed, by which the gap in r²SCAN moves by 0 and −1 meV, with a slope of −0.002 meV/K. Such potentials' expansions are typically 10 to 20% off measurement."]}}, "run_times": {"this_calculation": ["Our DFT code, r²SCAN DFPT permittivity and Born charges with their ground state (8 atoms, 432 k-points, 432-point k-mesh for the field's response in a reduced basis): 51 s on 16 vCPUs (AMD EPYC).", "The learned potential PET-OMAD, relaxation, and quasi-harmonic phonons in supercells (8-atom unit cell): 61 s on 4 vCPUs (AMD EPYC).", "Our DFT code, r²SCAN single point, 7 runs (8 atoms, 432 k-points): 5 to 8 s each on 4 vCPUs (Intel Xeon), summing to 48 s.", "Our DFT code, r²SCAN single point with band energies, 8 runs (8 atoms, 250 k-points): from 4 s (bands at 1 k-point) to 10 s (bands at 37 k-points) on 4 vCPUs (Intel Xeon), summing to 69 s.", "The learned potential PET-MAD, relaxation, and quasi-harmonic phonons in supercells (8-atom unit cell): 98 s on 4 vCPUs (AMD EPYC)."]}}